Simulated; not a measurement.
{"formula": "U(C2O4)2·2H2O", "space_group": "C2/c", "property": "lattice thermal conductivity", "of": {"temperature_K": 600}, "method": {"name": "the phonons' Boltzmann equation by relaxation times, with three-phonon and isotope scattering but none by spins, and wave-like tunnelling between branches, on forces from r²SCAN+rVV10", "program": "The DFT code and phono3py 4.13, with our own scripts for the force constants", "known_error": "In our tests near 300 K, some in PBEsol, crystals that were too anharmonic for this method or had imaginary modes came out at 0.3 to 4 times the measured value."}, "notes": ["The forces are those of the ferromagnetic state that was calculated, at 0 K. Heat that the spins carry is left out, and so is their scattering of phonons. That scattering would lower the lattice's part, above all where the spins are disordered. In our test at 300 K, MnF₂, MnO and MnTe, and NiO and Fe₂O₃ with a U, came out at 0.7 to 1.4 times their measured conductivities, but Cr₂O₃ at 3.4 times.", "Hydrogen's zero-point motion is large, and its effect on the force constants is left out. An element's sites are numbered in the order in which the structure lists them.", "Wavevectors q are in the reciprocal axes of the conventional cell.", "The vibrations are calculated without spin–orbit coupling, which can shift them with such heavy atoms.", "The remaining notes are on the crystal's structure and ground state.", "A partly filled 5f shell has several states in r²SCAN, and a calculation can end in one that is up to 0.1 eV per atom above the lowest, with another gap and another ranking of the magnetic orders.", "The ground state's moments on uranium are the spins alone, without the orbital moments that spin–orbit coupling brings. The real moments on uranium, and their order, may be quite different, or they may vanish.", "r²SCAN puts the filled 5f levels of uranium too high and the empty ones too low, so the real gap may be much wider than r²SCAN's, as it was by 1.5 to 2 eV in our tests of three dioxides.", "With spin–orbit coupling a gap in r²SCAN+rVV10 is usually too narrow, so it needn't be nearer the real one than the gap without.", "r²SCAN+rVV10 can choose the wrong magnetic order, or give one to a crystal that really has none."], "caution": "Some of these results are doubtful; see the notes after them.", "values": {"conductivity_W_per_m_K": null}, "structure": {"cell": {"a": 9.986, "b": 8.456, "c": 9.539, "beta": 89.85}, "sites": [["U", "4e", 0, 0.2458, 0.25], ["H", "8f", 0.2117, 0.1332, 0.7699], ["H", "8f", 0.2055, 0.2559, 0.6443], ["C", "8f", 0.0531, 0.4558, 0.5418], ["C", "8f", 0.067, 0.0337, 0.9749], ["O", "8f", 0.0912, 0.325, 0.4952], ["O", "8f", 0.0938, 0.4773, 0.1508], ["O", "8f", 0.1063, 0.0139, 0.3564], ["O", "8f", 0.1252, 0.1278, 0.0545], ["O", "8f", 0.2462, 0.2732, 0.2711]], "relaxed_in": "r²SCAN+rVV10", "starting_structure": "a measured one from the Crystallography Open Database"}, "ground_state": {"method": "r²SCAN+rVV10", "program": "dft", "energy_above_hull_meV_per_atom": 60, "magnetic_order": "ferromagnetic", "kind_of_order_is_decided_in_this_method": false}, "notes_on_the_results": {"notes": ["The conductivity isn't settled, since the fitted force constants give imaginary phonons, among them one of 41i cm⁻¹ at q = (1/2, 1/2, 1/2) (in the Brillouin zone of C2/c), with 75% of its kinetic energy on O (24% on O1 and 24% on O5) and 15% on C (12% on C1), so the crystal is probably unstable at 0 K in this method.", "With the imaginary modes simply left out, phono3py gives 2.2 W/(m K) at 600 K, as a mean over directions, with principal values from 1.5 to 3.1. That is by relaxation times and tunnelling, and without four-phonon scattering. It may be far off, and counts as no value. In our test in DFT, five real crystals with modes of up to 110i cm⁻¹ came out at 0.3 to 1.9 times their measured conductivities.", "Its stability wasn't tested further by a spectrum from frozen waves.", "The remaining notes are on the crystal's structure and ground state.", "The magnetic order is undecided, since the lowest states are too close to rank with confidence.", "The gap depends on the order: in r²SCAN+rVV10 and on the same k-points, another state, with opposed spins and no net moment, has a gap that is 0.13 eV wider."]}, "run_times": {"this_property": ["Drawing of randomly displaced supercells: 7 s on 4 vCPUs (AMD EPYC).", "r²SCAN+rVV10 single point, 74 runs (spin-polarised): from 30 s (114 atoms, 6 k-points) to 10 min (152 atoms, 4 k-points) on 16 vCPUs, summing to 2.9 h.", "PBEsol+U single point, 2 runs (38 atoms, 30 k-points, spin-polarised): 17 to 18 s each on 16 vCPUs.", "PBEsol+U search for the lowest filling of the orbitals (38 atoms, 8 k-points, spin-polarised, light settings): 3.2 min on 4 vCPUs (Intel Xeon).", "PBEsol+U relaxation, 2 runs (38 atoms, spin-polarised): 2.7 min (100 k-points, 2 steps) and 5.7 min (30 k-points, 21 steps) on 16 vCPUs (Intel Xeon).", "PBEsol+U single point with band energies, 3 runs (38 atoms, 100 k-points, spin-polarised): from 52 s (bands at 15 k-points) to 89 s (bands at 79 k-points) on 16 vCPUs (Intel Xeon), summing to 3.5 min.", "PBEsol+U DFPT permittivity and Born charges with their ground state (38 atoms, 45 k-points, spin-polarised): 15 min on 16 vCPUs (Intel Xeon).", "phono3py, harmonic phonons, after a fit of force constants to given forces (38 atoms, 150 q-points): 9.6 min on 16 vCPUs (Intel Xeon).", "phono3py, phonon Boltzmann transport by relaxation times with three-phonon scattering, after a fit of force constants to given forces (38 atoms, 150 q-points): 18 min on 16 vCPUs (AMD EPYC).", "Together these used 62 vCPU-hours."]}}